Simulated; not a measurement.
{"formula": "Rb2SiTe3O12", "space_group": "R-3m", "property": "electric field gradients and quadrupole couplings", "method": {"name": "r²SCAN", "program": "dft", "known_error": "In our tests on 74 crystals, 83 quadrupole couplings of various elements lay typically 10% from the measured ones, and within 25% four times in five, though small ones can be far off."}, "notes": ["The gradients are for atoms at rest. Vzz is the tensor's principal value of largest size. A coupling is the size of eQVzz/h, for the isotope's tabulated quadrupole moment Q (Stone, IAEA, INDC(NDS)-0833, 2021). A site's number counts its element's sites in the structure's order.", "Spin–orbit coupling is left out, which can move the gradients at and beside Te. In our tests it moved some heavy elements' by next to nothing, and Bi's in Bi₂Se₃ by over half.", "The remaining notes are on the crystal's structure and ground state.", "The gap in r²SCAN is typically 20 to 30% too narrow, by our tests."], "values": {"sites": {"Rb": {"Vzz_1e21_V_per_m2": 0.98, "asymmetry": 0.0, "Vzz_axis": "along c", "isotope": "87Rb", "quadrupole_coupling_size_MHz": 3.15, "highest_NQR_line_MHz": 1.58}, "Si": {"Vzz_1e21_V_per_m2": -0.33, "asymmetry": 0.0}, "Te": {"Vzz_1e21_V_per_m2": -16.3, "asymmetry": 0.14}, "O1": {"Vzz_1e21_V_per_m2": 15.0, "asymmetry": 0.32, "isotope": "17O", "quadrupole_coupling_size_MHz": 9.3, "highest_NQR_line_MHz": 2.73}, "O2": {"Vzz_1e21_V_per_m2": 13.6, "asymmetry": 0.62, "isotope": "17O", "quadrupole_coupling_size_MHz": 8.42, "highest_NQR_line_MHz": 2.37}}}, "structure": {"cell": {"a": 7.108, "c": 16.503}, "sites": [["Rb", "6c", 0, 0, 0.3676], ["Si", "3a", 0, 0, 0], ["Te", "9d", 0.5, 0, 0.5], ["O", "18h", 0.1218, 0.8782, 0.9415], ["O", "18h", 0.1315, 0.8685, 0.1986]], "relaxed_in": "r²SCAN", "starting_structure": "a guess, made by putting other elements into another crystal's structure, and relaxing or resizing it with learned potentials"}, "ground_state": {"method": "r²SCAN", "program": "dft", "energy_above_hull_meV_per_atom": 0, "magnetic_order": "none"}, "run_times": {"this_property": ["r²SCAN single point with electric field gradients (18 atoms, 196 k-points): 8 s on 4 vCPUs (AMD EPYC)."]}}